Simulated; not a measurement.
{"formula": "DyWO4Br", "space_group": "P-1", "property": "electric field gradients and quadrupole couplings", "method": {"name": "r²SCAN", "program": "our DFT code", "known_error": "In our tests on 74 crystals, 83 quadrupole couplings of various elements lay typically 10% from the measured ones, and within 25% four times in five, though small ones can be far off."}, "notes": ["The gradients are for atoms at rest. Vzz is the tensor's principal value of largest size. A coupling is the size of eQVzz/h, for the isotope's tabulated quadrupole moment Q (Stone, IAEA, INDC(NDS)-0833, 2021). A site's number counts its element's sites in the structure's order.", "Spin–orbit coupling is left out, which can move the gradients at and beside W. In our tests it moved some heavy elements' by next to nothing, and Bi's in Bi₂Se₃ by over half.", "We haven't compared a gradient at W1 and W2 with measurement, so the known error doesn't cover it.", "Any hyperfine field from the 4f moments of Dy is left out.", "The remaining notes are on the crystal's structure and ground state.", "Dy is calculated as trivalent, with its 4f electrons held in the core, so their moment and levels are left out. Its PAW file is pslibrary's, regenerated with an added f projector that was set by agreement with VASP.", "The gap in r²SCAN is usually too narrow, but the 4f levels that are left out, above all Pr's and Tb's, can really lie inside a wide gap, and make the real one narrower still.", "The ground state's values with spin–orbit coupling are our DFT code's without it, plus the changes that VASP finds in r²SCAN, since our DFT code can't add it with our PAW files that hold 4f electrons in the core."], "caution": "Some of these results are doubtful; see the notes after them.", "structure": {"cell": {"a": 6.946, "b": 7.236, "c": 10.87, "alpha": 102.79, "beta": 108.23, "gamma": 94.82}, "sites": [["Dy", "2i", 0.1227, 0.3372, 0.2346], ["Dy", "2i", 0.1653, 0.1045, 0.732], ["W", "2i", 0.2251, 0.8165, 0.1328], ["W", "2i", 0.2679, 0.5865, 0.6253], ["O", "2i", 0.0925, 0.0095, 0.1836], ["O", "2i", 0.1453, 0.6311, 0.198], ["O", "2i", 0.157, 0.7806, 0.7025], ["O", "2i", 0.1539, 0.7364, 0.9571], ["O", "2i", 0.1612, 0.5031, 0.4474], ["O", "2i", 0.2285, 0.3964, 0.697], ["O", "2i", 0.4657, 0.3471, 0.3334], ["O", "2i", 0.5062, 0.1124, 0.796], ["Br", "2i", 0.2367, 0.9911, 0.4787], ["Br", "2i", 0.3136, 0.2796, 0.0181]], "relaxed_in": "r²SCAN", "starting_structure": "a calculated one from the Materials Project"}, "values": {"sites": {"Dy1": {"Vzz_1e21_V_per_m2": null}, "Dy2": {"Vzz_1e21_V_per_m2": null}, "W1": {"Vzz_1e21_V_per_m2": 12.8, "asymmetry": 0.31}, "W2": {"Vzz_1e21_V_per_m2": -14.3, "asymmetry": 0.46}, "O1": {"Vzz_1e21_V_per_m2": -3.57, "asymmetry": 0.87, "isotope": "17O", "quadrupole_coupling_size_MHz": 2.21, "highest_NQR_line_MHz": 0.598}, "O2": {"Vzz_1e21_V_per_m2": -3.02, "asymmetry": 0.54, "isotope": "17O", "quadrupole_coupling_size_MHz": 1.87, "highest_NQR_line_MHz": 0.534}, "O3": {"Vzz_1e21_V_per_m2": 3.36, "asymmetry": 0.67, "isotope": "17O", "quadrupole_coupling_size_MHz": 2.08, "highest_NQR_line_MHz": 0.582}, "O4": {"Vzz_1e21_V_per_m2": 2.0, "asymmetry": 0.71, "isotope": "17O", "quadrupole_coupling_size_MHz": 1.24, "highest_NQR_line_MHz": 0.344}, "O5": {"Vzz_1e21_V_per_m2": 2.81, "asymmetry": 0.54, "isotope": "17O", "quadrupole_coupling_size_MHz": 1.74, "highest_NQR_line_MHz": 0.496}, "O6": {"Vzz_1e21_V_per_m2": 2.56, "asymmetry": 0.71, "isotope": "17O", "quadrupole_coupling_size_MHz": 1.59, "highest_NQR_line_MHz": 0.441}, "O7": {"Vzz_1e21_V_per_m2": 2.15, "asymmetry": 0.69, "isotope": "17O", "quadrupole_coupling_size_MHz": 1.33, "highest_NQR_line_MHz": 0.37}, "O8": {"Vzz_1e21_V_per_m2": 2.51, "asymmetry": 0.89, "isotope": "17O", "quadrupole_coupling_size_MHz": 1.55, "highest_NQR_line_MHz": 0.418}, "Br1": {"Vzz_1e21_V_per_m2": 8.34, "asymmetry": 0.22, "Vzz_axis": "towards a neighbouring O", "isotope": "79Br", "quadrupole_coupling_size_MHz": 62.2, "highest_NQR_line_MHz": 31.4}, "Br2": {"Vzz_1e21_V_per_m2": 12.4, "asymmetry": 0.16, "Vzz_axis": "at 18° to its shortest bond (to Dy)", "isotope": "79Br", "quadrupole_coupling_size_MHz": 92.3, "highest_NQR_line_MHz": 46.3}}}, "ground_state": {"method": "r²SCAN", "program": "our DFT code", "energy_above_hull_meV_per_atom": 0, "magnetic_order_without_4f_moments": "none"}, "notes_on_the_results": {"notes": ["In 10²¹ V/m², Vzz comes out as −14.7 (asymmetry 0.87) at Dy1 and −16.1 (asymmetry 0.68) at Dy2. That isn't given as a value, since the 4f electrons are frozen as a round shell, which leaves out their own gradient.", "By Löwdin's projections, Br1's p orbital along the axis of Vzz holds 1.76 electrons, and the two across it 1.86 each on average; Br2's p orbital along the axis of Vzz holds 1.74 electrons, and the two across it 1.88 each on average. These counts move charge from anions to cations, so they compare only between sites with like neighbours, and to about 0.03 electron. In our tests an imbalance of under 0.2 electron followed the gradient poorly.", "Where the asymmetry is near 1, Vzz's sign and axis say little."]}, "run_times": {"this_property": ["Our DFT code, r²SCAN single point with electric field gradients (28 atoms, 84 k-points): 27 s on 16 vCPUs (AMD EPYC).", "Our DFT code, r²SCAN single point (28 atoms, 84 k-points): 42 s on 16 vCPUs (AMD EPYC).", "Together these used 18 vCPU-minutes."]}}